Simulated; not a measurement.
{"title": "Selective deposition: binding and first reactions of SiH₃(NiPr₂) [(diisopropylamino)silane] on amorphous SiO₂ with 4.1 OH per nm²", "notation": "A star marks what is bound to the surface. NiPr₂ is diisopropylamido.", "series": [{"series": "Selective deposition: SiH₃(NiPr₂) [(diisopropylamino)silane] on each surface", "what_changes": "the surface"}, {"series": "Selective deposition: each precursor on amorphous SiO₂ with 4.1 OH per nm²", "what_changes": "the precursor"}], "method": {"slab": "The slab was cut from a glass that the learned potential PET-MAD-S 1.6 quenched from the melt, and that r²SCAN+rVV10 relaxed to zero stress. Its lower part is held, and the cut bonds there are capped with H or OH. That potential chose which silanols to condense, and annealed the top, and r²SCAN+rVV10 then chose among several forms. For this record DFT relaxed all but the 34 held atoms of the slab's 101 (Si₂₉H₁₂O₆₀), in a periodic cell of 12.05 by 12.04 Å at 91° (1.45 nm²) that is 32.5 Å high.", "dft": "Plane-wave PAW DFT, with a cutoff of 540 eV (around which the plane waves fade out), the Γ point alone, Gaussian smearing of 0.01 eV and a dipole correction. Each gas is one molecule in a box, at the same cutoff. Structures were converged on r²SCAN+rVV10's own forces, to 0.03 eV/Å unless a doubt says otherwise, by our optimiser, in which a learned potential only chooses the next point. Each energy is then a single point with a search for lower electronic states, magnetic ones included. The values in HSE06-D3(BJ), optB88-vdW, rev-vdW-DF2 and ωB97M-V are such single points on r²SCAN+rVV10's structures, and not those methods' own minima or saddles.", "search_for_poses": "Poses of the whole molecule were proposed by the learned potential PET-MAD-S 1.6.0 and another learned potential, from 240 starts and by brief heating. DFT relaxed 7 of the lowest. The bound state is the lowest that stayed whole, of those and of the reactions' own starts, and a lower one may exist.", "search_for_reactions": "The sorts of reaction were chosen by rule, from the molecule's groups and the face's sites. Each was searched with the potential PET-MAD (PET-MAD-S 1.6, learned from r²SCAN without spin), with D3(BJ) added, from many docked starts at a few sites of each kind and from the lowest poses, by climbing from half-made bonds and by driving them. A second search with a learned potential proposed further paths. DFT followed the likeliest paths of the likeliest sorts, going by their tops and by how firmly their products are held. A product is its own path's, and a lower one may lie at another site. A saddle has a negative curvature in DFT, and was followed down on both sides. No barrier was searched for between the gas, the bound state and a path's own start. A lower path, or another reaction altogether, may exist.", "warnings": "The optimiser's points go through the program's interface for dynamics, which can warn of a trajectory's energy whenever the search jumps to an unrelated structure. A real change of electronic state at a given structure shows against its single point, and is then listed as a doubt.", "states": "All of these are r²SCAN+rVV10's, unless a key names another method. An atom's number is its place in the cell, and a bonded neighbour is any atom within about 1.3 times the sum of the covalent radii, which at a saddle can be a mere contact. Energies count from the surface before the step, with any arriving gas far away. An imaginary wavenumber is from DFT's curvature along a direction that the optimiser's model gave, so its size is a lower limit. A slab's gap and edges are those of the whole thin slab at its k-points, surface states and underside included, so they aren't the material's own. Where a molecule has no bound empty level, its LUMO is a state of its box. The dipole is the whole cell's, and is positive where its positive end is on top. Lists of vibrations hold the other atoms still, and so can give a smaller imaginary one. Positions are those of the molecule and the atoms that hold it, with the vacuum along +z."}, "known_errors": ["This method's transition states missed our check against measurements: r²SCAN+rVV10 put 18 of 19, mostly of small molecules on silicon and metals, lower against the gas than experiments do, and was off by 0.38 eV on average (76% of their mean size, or 3.7 decades in a rate at 250 °C), and rev-vdW-DF2 by 0.30 eV (59%). A second check judged r²SCAN+rVV10's mean errors by pass marks that we fixed beforehand. Its measurements are mostly of small molecules, and its desorptions mostly of weakly bound ones, near 200 K. The 55 free-energy barriers to desorption from metals were 22% off, mostly too high, which passes, but is no better than guessing one value for all (rev-vdW-DF2 was 30% off, mostly too low, and misses). Without Au and Ag r²SCAN+rVV10's error is 32%, which would miss. The 31 on bare oxides and graphite were 18% off, which passes (rev-vdW-DF2 was 29% off, and misses). The 20 prefactors of desorption were 1.5 decades off, mostly too high, which only just passes, but is no better than guessing one value for all. The 16 free-energy barriers to a first reaction on metals were 26% off, mostly too low, which misses (rev-vdW-DF2 was 26% off, mostly too low, and misses). The 14 free-energy barriers to a layer's decomposition on metals were 51% off, mostly too high, which misses, and is no better than guessing one value for all (rev-vdW-DF2 was 50% off, and misses). The worst was four times too high, in a perfect layer that left its fragments no free site, and 3 more layers gave no value. The 10 chances that a precursor reacts at a collision were 4.2 decades off, too high in 8, which misses, and is no better than guessing one value for all (rev-vdW-DF2 was 4.0 decades off, too high in 8, and misses). About half of those references are our estimates from the dose that saturates a face, whereas the calculation is for its best site. The 12 chances that H₂ or CH₄ reacts at a collision with a metal were 1.6 decades off, too high in 12, which passes (rev-vdW-DF2 was 1.0 decades off, too high in 10, and passes). The 43 full layers' densities were 27% off, which misses. On metals the outcome was right for 42 of 43 molecules that react on heating, and 18 of 27 that leave whole, which misses. Another 5 of its slowest cases hadn't ended. No rate was checked for a precursor of Mo, Ru or Hf, on a native oxide, or for any precursor on a layer.", "In r²SCAN+rVV10, 39 bound states moved by 0.02 eV on average (1% of the binding), and by 0.2 eV at most. The tops of 34 fastest reactions moved by 0.11 eV (11% of the barrier): four were lower by 0.1 to 0.5 eV, and three were higher, the worst by 0.8 and 1.2 eV. Once a slower reaction's top fell by 0.5 eV, which made it the fastest. Both searches share their potentials and their rules for sites, so they can miss the same path.", "Outside the rates, energies are electronic ones, extrapolated to no smearing, with no zero-point, thermal or entropy terms and no spin–orbit coupling. They hold for this slab and coverage, and the slab's size wasn't varied for this case.", "The face is one ideal slab, without steps, defects or impurities other than any that its description names, and it carries one such molecule in each cell.", "These are calculated steps on ideal slabs, and no forecast of whether or where a film grows, even where the methods agree. A rule that we built on such steps called 22 of 50 published cases of selective deposition rightly (44%), where always saying “no selectivity” gets 25.", "The SiO₂ slab isn't in its lowest form. The values here count from the slab as it was prepared, unless they say otherwise."], "doubts": ["This is one patch of 1.5 nm² of one glass, whose sites differ from each other and from other patches'. It has strained small rings, and hollows about 5 Å deep."], "binding": {"reference": "The binding counts from another form of the surface, 0.02 eV below the prepared one in r²SCAN+rVV10, which was met in this search, so that the surface's own rearrangement isn't taken for binding. “The surface alone” below is that form, whose levels and dipole can differ from the prepared one's.", "value": {"quantity": "adsorption energy, which is negative where it binds. With its sign turned it's the barrier to desorption, if none lies in the way of adsorption", "eV": {"r²SCAN+rVV10": -1.1, "HSE06-D3(BJ)": -1.13, "optB88-vdW": -1.37, "rev-vdW-DF2": -1.06, "ωB97M-V": -1.09}, "agreement": "The slab's 5 methods with dispersion agree on the sign, and span 0.31 eV, or 28% of r²SCAN+rVV10's value."}, "relaxed_poses_above_the_lowest_in_r²SCAN+rVV10_eV": "0.00, 0.23, 0.24, 0.27, 0.27, 0.30, 0.34. These are the relaxations' own energies, before any search for a lower magnetic state.", "held_by": "1 hydrogen bond between its N and the face's H", "shortest_distances_Å": {"its N to the face's H": 1.6}, "states": {"the surface alone": {"bonded_neighbours_Å": {"H99": "O98 0.96"}, "bader_charges_e": {"H99": 0.62}, "gap_eV": {"r²SCAN+rVV10": 6.2, "HSE06-D3(BJ)": 7.32}, "band_edges_from_the_vacuum_eV": {"r²SCAN+rVV10": {"highest_filled": -7.93, "lowest_empty": -1.73}, "HSE06-D3(BJ)": {"highest_filled": -8.87, "lowest_empty": -1.54}}, "dipole_e_Å": -0.34}, "the free molecule": {"bonded_neighbours_Å": {"Si102": "H104 1.48, H105 1.48, H103 1.49, N109 1.72", "N109": "C107 1.47, C110 1.47, Si102 1.72"}, "bader_charges_e": {"Si102": 2.9, "N109": -1.55}, "homo_lumo_gap_eV": {"r²SCAN+rVV10": 4.97, "HSE06-D3(BJ)": 5.33}}, "the bound molecule": {"bonded_neighbours_Å": {"H99": "O98 1.05", "Si102": "H103 1.48, H105 1.48, H104 1.49, N109 1.76", "N109": "C110 1.50, C107 1.51, Si102 1.76"}, "bader_charges_e": {"H99": 0.62, "Si102": 2.88, "N109": -1.49, "sum over the atoms from the gas": 0.12}, "gap_eV": {"r²SCAN+rVV10": 4.55, "HSE06-D3(BJ)": 5.43}, "dipole_e_Å": -0.44}}, "vibrations": {"method": "r²SCAN+rVV10, harmonic, with imaginary wavenumbers written as negative", "moving_atoms": "C6H18NSi", "zero_point_energy_less_the_reactants_eV": 0.05, "wavenumbers_per_cm": [3141, 3131, 3123, 3121, 3119, 3094, 3088, 3085, 3044, 3024, 3022, 3019, 3017, 2993, 2252, 2244, 2207, 2105, 1505, 1503, 1493, 1490, 1481, 1478, 1472, 1468, 1412, 1409, 1392, 1390, 1382, 1373, 1364, 1344, 1316, 1206, 1184, 1177, 1153, 1135, 1131, 1096, 987, 967, 963, 956, 950, 945, 938, 925, 920, 863, 846, 715, 696, 614, 533, 484, 431, 400, 358, 333, 328, 298, 278, 266, 238, 226, 205, 192, 147, 128, 92, 83, 72, 43, 39, 32]}, "positions_Å": "O98 7.08 2.90 16.09; H99 6.09 3.15 16.33; Si102 4.73 3.70 18.45; H103 5.34 2.44 18.91; H104 3.42 3.87 19.12; H105 5.61 4.84 18.79; C106 3.70 6.10 16.61; C107 4.73 5.09 16.09; C108 4.76 5.07 14.57; N109 4.63 3.71 16.68; C110 3.67 2.76 16.03; C111 3.70 1.42 16.75; C112 2.23 3.26 15.95; H113 2.69 5.89 16.26; H114 3.69 6.14 17.70; H115 3.98 7.09 16.26; H116 5.71 5.46 16.43; H117 3.81 4.76 14.14; H118 5.55 4.42 14.19; H119 4.97 6.08 14.22; H120 4.04 2.61 15.01; H121 3.23 1.48 17.73; H122 4.71 1.03 16.87; H123 3.13 0.69 16.16; H124 2.12 4.13 15.31; H125 1.61 2.46 15.52; H126 1.84 3.50 16.94"}, "reactions": [{"sort": "exchange of its NiPr₂ with the face's O–H", "equation": "O–H* + SiH₃(NiPr₂) → O–SiH₃* + HNiPr₂", "reacting_bonds": {"where_the_path's_search_began": "at an OH bonded to one Si, with that group's own hydrogen", "bonds_to_form": ["H99–N109", "Si102–O98"], "bonds_to_break": ["O98–H99"], "bonds_free_to_break_or_stay": ["Si102–N109"]}, "outcome": "Three saddles were found on the path.", "reference": "Its energies count from another form of the surface, 0.02 eV below the prepared one in r²SCAN+rVV10.", "values": [{"quantity": "barrier, from the bound molecule to the highest saddle", "eV": {"r²SCAN+rVV10": 0.22, "HSE06-D3(BJ)": 0.21, "optB88-vdW": 0.29, "rev-vdW-DF2": 0.26, "ωB97M-V": 0.2}, "agreement": "The slab's 5 methods with dispersion span 0.09 eV, or 41% of r²SCAN+rVV10's value."}, {"quantity": "energy of the highest saddle, from the reactants apart", "eV": {"r²SCAN+rVV10": -0.88, "HSE06-D3(BJ)": -0.92, "optB88-vdW": -1.09, "rev-vdW-DF2": -0.79, "ωB97M-V": -0.89}, "agreement": "The slab's 5 methods with dispersion agree on the sign, and span 0.30 eV, or 34% of r²SCAN+rVV10's value."}, {"quantity": "reaction energy with all the products on the surface, from the reactants apart", "eV": {"r²SCAN+rVV10": -1.14, "HSE06-D3(BJ)": -1.21, "optB88-vdW": -1.37, "rev-vdW-DF2": -1.05, "ωB97M-V": -1.19}, "agreement": "The slab's 5 methods with dispersion agree on the sign, and span 0.32 eV, or 28% of r²SCAN+rVV10's value."}, {"quantity": "reaction energy with the by-product in the gas, from the reactants apart", "eV": {"r²SCAN+rVV10": -0.7, "HSE06-D3(BJ)": -0.69, "optB88-vdW": -0.7, "rev-vdW-DF2": -0.66, "ωB97M-V": -0.69}, "agreement": "The slab's 5 methods with dispersion agree on the sign, and span 0.04 eV, or 6% of r²SCAN+rVV10's value."}, {"quantity": "desorption energy of the by-product, which includes the surface's relaxation afterwards, with no barrier searched for", "eV": {"r²SCAN+rVV10": 0.43, "HSE06-D3(BJ)": 0.51, "optB88-vdW": 0.67, "rev-vdW-DF2": 0.38, "ωB97M-V": 0.5}, "agreement": "The slab's 5 methods with dispersion agree on the sign, and span 0.29 eV, or 67% of r²SCAN+rVV10's value."}], "notes": ["Where two minima follow each other on the path, the saddle between them wasn't located. They can differ in conformation or in bonding."], "states": [{"state": "the path's start", "is": "a minimum", "energy_eV": -0.98, "lengths_Å": {"H99–N109": 1.55, "Si102–O98": 3.17, "O98–H99": 1.06, "Si102–N109": 1.77}, "bonded_neighbours_Å": {"O98": "H99 1.06, Si74 1.61", "H99": "O98 1.06", "Si102": "H104 1.48, H105 1.48, H103 1.48, N109 1.77", "N109": "C107 1.50, C110 1.50, Si102 1.77"}, "bader_charges_e": {"O98": -1.5, "H99": 0.61, "Si102": 2.88, "N109": -1.48, "sum over the atoms from the gas": 0.13}, "gap_eV": {"r²SCAN+rVV10": 4.76, "HSE06-D3(BJ)": 5.64}, "dipole_e_Å": -0.33}, {"state": "saddle 1", "is": "a saddle", "energy_eV": -0.98, "lengths_Å": {"H99–N109": 1.41, "Si102–O98": 3.12, "O98–H99": 1.13, "Si102–N109": 1.78}, "angles_deg": {"O98–H99–N109": 171, "Si102–N109–H99": 95, "H99–O98–Si102": 40, "N109–Si102–O98": 54}, "imaginary_wavenumber_per_cm": 105, "bonded_neighbours_Å": {"O98": "H99 1.13, Si74 1.60", "H99": "O98 1.13", "Si102": "H104 1.48, H105 1.48, H103 1.48, N109 1.78", "N109": "C107 1.51, C110 1.51, Si102 1.78"}, "bader_charges_e": {"O98": -1.51, "H99": 0.59, "Si102": 2.88, "N109": -1.46}, "gap_eV": {"r²SCAN+rVV10": 5.05, "HSE06-D3(BJ)": 5.95}, "dipole_e_Å": -0.25}, {"state": "intermediate 1", "is": "a minimum", "energy_eV": -1.06, "lengths_Å": {"H99–N109": 1.09, "Si102–O98": 3.1, "O98–H99": 1.53, "Si102–N109": 1.82}, "bonded_neighbours_Å": {"O98": "Si74 1.58", "H99": "N109 1.09", "Si102": "H104 1.47, H105 1.48, H103 1.48, N109 1.82", "N109": "H99 1.09, C107 1.52, C110 1.53, Si102 1.82"}, "bader_charges_e": {"O98": -1.55, "H99": 0.53, "Si102": 2.87, "N109": -1.41}, "gap_eV": {"r²SCAN+rVV10": 5.73, "HSE06-D3(BJ)": 6.77}, "dipole_e_Å": 0.06}, {"state": "intermediate 2", "is": "a minimum", "energy_eV": -0.97, "lengths_Å": {"H99–N109": 1.08, "Si102–O98": 3.17, "O98–H99": 1.63, "Si102–N109": 1.82}}, {"state": "saddle 2", "is": "a saddle", "energy_eV": -0.89, "lengths_Å": {"H99–N109": 1.02, "Si102–O98": 2.47, "O98–H99": 2.04, "Si102–N109": 1.85}, "angles_deg": {"O98–H99–N109": 117, "Si102–N109–H99": 99, "H99–O98–Si102": 59, "N109–Si102–O98": 75}, "imaginary_wavenumber_per_cm": 43, "bonded_neighbours_Å": {"O98": "Si74 1.57", "H99": "N109 1.02", "Si102": "H104 1.47, H105 1.47, H103 1.49, N109 1.85", "N109": "H99 1.02, C107 1.53, C110 1.53, Si102 1.85"}, "bader_charges_e": {"O98": -1.57, "H99": 0.44, "Si102": 2.88, "N109": -1.31}, "gap_eV": {"r²SCAN+rVV10": 5.63, "HSE06-D3(BJ)": 6.67}, "dipole_e_Å": -0.08}, {"state": "intermediate 3", "is": "a minimum", "energy_eV": -0.98, "lengths_Å": {"H99–N109": 1.02, "Si102–O98": 1.91, "O98–H99": 2.26, "Si102–N109": 1.93}}, {"state": "saddle 3", "is": "a saddle", "energy_eV": -0.88, "lengths_Å": {"H99–N109": 1.02, "Si102–O98": 1.8, "O98–H99": 2.19, "Si102–N109": 2.09}, "angles_deg": {"O98–H99–N109": 97, "Si102–N109–H99": 102, "H99–O98–Si102": 77, "N109–Si102–O98": 80}, "imaginary_wavenumber_per_cm": 209, "bonded_neighbours_Å": {"O98": "Si74 1.60, Si102 1.80", "H99": "N109 1.02", "Si102": "H104 1.48, H105 1.51, H103 1.51, O98 1.80, N109 2.09", "N109": "H99 1.02, C107 1.51, C110 1.51, Si102 2.09"}, "bader_charges_e": {"O98": -1.66, "H99": 0.38, "Si102": 2.94, "N109": -1.16}, "gap_eV": {"r²SCAN+rVV10": 4.56, "HSE06-D3(BJ)": 5.39}, "dipole_e_Å": -0.54}, {"state": "the path's end", "is": "a minimum", "energy_eV": -1.14, "lengths_Å": {"H99–N109": 1.01, "Si102–O98": 1.68, "O98–H99": 2.4, "Si102–N109": 2.8}, "bonded_neighbours_Å": {"O98": "Si74 1.61, Si102 1.68", "H99": "N109 1.01", "Si102": "H104 1.47, H103 1.48, H105 1.49, O98 1.68", "N109": "H99 1.01, C107 1.48, C110 1.48"}, "bader_charges_e": {"O98": -1.68, "H99": 0.33, "Si102": 2.94, "N109": -1.04}, "gap_eV": {"r²SCAN+rVV10": 3.73, "HSE06-D3(BJ)": 4.65}, "dipole_e_Å": -0.49}, {"state": "the surface after the step", "is": "a minimum", "lengths_Å": {"Si102–O98": 1.66}, "bonded_neighbours_Å": {"O98": "Si74 1.62, Si102 1.66", "Si102": "H103 1.48, H104 1.48, H105 1.48, O98 1.66"}, "bader_charges_e": {"O98": -1.68, "Si102": 2.94}, "gap_eV": {"r²SCAN+rVV10": 6.2, "HSE06-D3(BJ)": 7.34}, "band_edges_from_the_vacuum_eV": {"r²SCAN+rVV10": {"highest_filled": -8.0, "lowest_empty": -1.8}, "HSE06-D3(BJ)": {"highest_filled": -8.93, "lowest_empty": -1.59}}, "dipole_e_Å": -0.39}, {"state": "the leaving gas", "is": "a molecule of C₆H₁₅N", "lengths_Å": {"H99–N109": 1.02}, "bonded_neighbours_Å": {"H99": "N109 1.02", "N109": "H99 1.02, C110 1.46, C107 1.46"}, "bader_charges_e": {"H99": 0.33, "N109": -1.04}, "homo_lumo_gap_eV": {"r²SCAN+rVV10": 5.03, "HSE06-D3(BJ)": 5.45}}], "vibrations_at_its_top": {"method": "r²SCAN+rVV10, harmonic, with imaginary wavenumbers written as negative", "moving_atoms": "C6H18NOSi", "zero_point_energy_less_the_reactants_eV": 0.15, "wavenumbers_per_cm": [3468, 3139, 3132, 3121, 3119, 3103, 3102, 3094, 3086, 3047, 3035, 3032, 3018, 3016, 3005, 2231, 2095, 2030, 1515, 1505, 1504, 1499, 1489, 1482, 1476, 1469, 1455, 1425, 1415, 1405, 1391, 1389, 1375, 1360, 1327, 1230, 1205, 1199, 1190, 1156, 1151, 1107, 1076, 1010, 978, 965, 955, 947, 935, 933, 919, 899, 871, 836, 744, 707, 636, 603, 476, 438, 407, 371, 355, 330, 326, 299, 282, 257, 249, 240, 222, 195, 172, 120, 95, 80, 54, 36, 29, 20, -223]}, "positions_Å": {"saddle 3": "Si74 7.39 1.87 14.85; O98 7.20 2.87 16.09; H99 5.10 3.27 15.64; Si102 6.41 2.64 17.68; H103 5.31 2.18 18.60; H104 6.98 3.83 18.34; H105 7.28 1.43 17.91; C106 2.84 2.44 15.38; C107 3.55 2.57 16.72; C108 2.60 2.99 17.82; N109 4.80 3.41 16.60; C110 4.76 4.92 16.71; C111 3.85 5.58 15.68; C112 4.48 5.44 18.12; H113 2.36 3.37 15.07; H114 3.53 2.13 14.59; H115 2.06 1.68 15.45; H116 3.94 1.58 16.98; H117 2.07 3.91 17.58; H118 3.11 3.10 18.78; H119 1.85 2.20 17.94; H120 5.79 5.20 16.47; H121 2.80 5.42 15.91; H122 4.05 5.22 14.67; H123 4.04 6.65 15.69; H124 4.99 4.86 18.88; H125 4.85 6.46 18.17; H126 3.42 5.46 18.35", "the surface after the step": "Si74 7.41 1.82 14.84; O98 7.26 2.77 16.14; Si102 7.09 2.49 17.77; H103 5.74 2.92 18.18; H104 8.13 3.30 18.46; H105 7.29 1.05 18.04"}}, {"sort": "exchange of its H with the face's O–H", "equation": "O–H* + SiH₃(NiPr₂) → O–SiH₂(NiPr₂)* + H₂", "reacting_bonds": {"where_the_path's_search_began": "at an OH bonded to one Si, with that group's own hydrogen", "bonds_to_form": ["H101–H103", "Si102–O100"], "bonds_to_break": ["O100–H101", "Si102–H103"]}, "outcome": "One saddle was found on the path. The product has a lower form, which a learned potential found and DFT relaxed, and the way to it wasn't calculated.", "reference": "Its energies count from the prepared surface, unlike the binding's. A barrier from the bound molecule, and the rates, take each state from its own form of the surface, and the plain difference of the two states' energies is 0.02 eV larger.", "values": [{"quantity": "barrier, from the bound molecule to the highest saddle", "eV": {"r²SCAN+rVV10": 1.6, "HSE06-D3(BJ)": 1.62, "optB88-vdW": 1.53, "rev-vdW-DF2": 1.51, "ωB97M-V": 1.67}, "agreement": "The slab's 5 methods with dispersion span 0.16 eV, or 10% of r²SCAN+rVV10's value."}, {"quantity": "energy of the highest saddle, from the reactants apart", "eV": {"r²SCAN+rVV10": 0.51, "HSE06-D3(BJ)": 0.48, "optB88-vdW": 0.16, "rev-vdW-DF2": 0.45, "ωB97M-V": 0.58}, "agreement": "The slab's 5 methods with dispersion agree on the sign, and span 0.42 eV, or 82% of r²SCAN+rVV10's value."}, {"quantity": "energy of the path's last minimum, from the reactants apart. It lies near or above the products apart, and no barrier between the two is known", "eV": {"r²SCAN+rVV10": -1.38, "HSE06-D3(BJ)": -1.4, "optB88-vdW": -1.6, "rev-vdW-DF2": -1.3, "ωB97M-V": -1.45}, "agreement": "The slab's 5 methods with dispersion agree on the sign, and span 0.30 eV, or 22% of r²SCAN+rVV10's value."}, {"quantity": "reaction energy with the by-product in the gas, from the reactants apart", "eV": {"r²SCAN+rVV10": -1.54, "HSE06-D3(BJ)": -1.55, "optB88-vdW": -1.74, "rev-vdW-DF2": -1.47, "ωB97M-V": -1.58}, "agreement": "The slab's 5 methods with dispersion agree on the sign, and span 0.27 eV, or 18% of r²SCAN+rVV10's value."}, {"quantity": "the same, with the product in its settled form", "eV": {"r²SCAN+rVV10": -1.64, "HSE06-D3(BJ)": -1.68, "optB88-vdW": -1.89, "rev-vdW-DF2": -1.58, "ωB97M-V": -1.68}, "agreement": "The slab's 5 methods with dispersion agree on the sign, and span 0.31 eV, or 19% of r²SCAN+rVV10's value."}], "states": [{"state": "the saddle", "is": "a saddle", "energy_eV": 0.51, "lengths_Å": {"H101–H103": 0.84, "Si102–O100": 2.32, "O100–H101": 1.55, "Si102–H103": 1.79}, "angles_deg": {"O100–H101–H103": 157, "Si102–H103–H101": 81, "H101–O100–Si102": 53, "H103–Si102–O100": 68}, "imaginary_wavenumber_per_cm": 575, "bonded_neighbours_Å": {"O100": "Si79 1.59", "H101": "H103 0.84, Si102 1.86", "Si102": "H105 1.46, H104 1.46, H103 1.79, H101 1.86, N109 1.69", "H103": "H101 0.84, Si102 1.79"}, "bader_charges_e": {"O100": -1.55, "H101": 0.25, "Si102": 2.9, "H103": -0.32}, "gap_eV": {"r²SCAN+rVV10": 4.29, "HSE06-D3(BJ)": 5.15}, "dipole_e_Å": -0.26}, {"state": "the path's end", "is": "a minimum", "energy_eV": -1.38, "lengths_Å": {"H101–H103": 0.74, "Si102–O100": 1.68, "O100–H101": 3.06, "Si102–H103": 3.12}, "bonded_neighbours_Å": {"O100": "Si79 1.61, Si102 1.68", "H101": "H103 0.74", "Si102": "H104 1.48, H105 1.48, O100 1.68, N109 1.70", "H103": "H101 0.74"}, "bader_charges_e": {"O100": -1.69, "H101": 0.0, "Si102": 3.05, "H103": 0.0}, "gap_eV": {"r²SCAN+rVV10": 3.92, "HSE06-D3(BJ)": 4.8}, "dipole_e_Å": -0.32}, {"state": "the surface after the step", "is": "a minimum", "lengths_Å": {"Si102–O100": 1.68}, "bonded_neighbours_Å": {"O100": "Si79 1.62, Si102 1.68", "Si102": "H104 1.48, H105 1.48, O100 1.68, N109 1.69"}, "bader_charges_e": {"O100": -1.69, "Si102": 3.05}, "gap_eV": {"r²SCAN+rVV10": 3.88, "HSE06-D3(BJ)": 4.76}, "band_edges_from_the_vacuum_eV": {"r²SCAN+rVV10": {"highest_filled": -5.63, "lowest_empty": -1.75}, "HSE06-D3(BJ)": {"highest_filled": -6.28, "lowest_empty": -1.53}}, "dipole_e_Å": -0.36}, {"state": "the settled product", "bonded_neighbours_Å": {"O100": "Si79 1.62, Si102 1.67", "Si102": "H104 1.47, H105 1.49, O100 1.67, N109 1.69"}, "bader_charges_e": {"O100": -1.69, "Si102": 3.06}, "gap_eV": {"r²SCAN+rVV10": 4.05, "HSE06-D3(BJ)": 4.95}, "dipole_e_Å": -0.39}]}], "rates": {"about": "Rates are by transition-state theory, from each named method's energies on r²SCAN+rVV10's structures, with a value for each temperature. The spread is the range of the methods' logarithms. rev-vdW-DF2 and optB88-vdW are close kin, so their agreement shows little. Gases are ideal, with their translation, rigid rotation, symmetry number and spin. Calculated vibrations are r²SCAN+rVV10's harmonic ones, of the whole molecule and of the surface's light atoms that it engages. A small imaginary one counts as real, and any under 50 cm⁻¹ is raised to that. Estimated vibrations come from a rule of ours, which turns a gas's rigid motions into soft vibrations and is fitted to calculated ones, so their prefactors are only typical ones. On 919 calculated states, most of them outside that fit, it misses the free energy's thermal part by 12% on average (about 13-fold in a rate at 280 °C), and by far more with bulky ligands, so it's shifted to match a like calculated state where there is one. Every site is taken to cover 0.2 nm², to match the calculated one, to ignore its neighbours and to trap each molecule that strikes it while it's empty. Desorption follows from that by detailed balance. “At once” marks a constant over kT/h, about 10¹³ s⁻¹, where this theory fails and no spread is given. A reaction's rate is how fast an unreacted site is converted for good, if that were its only reaction. A product can fall back until its by-product leaves, or until a further step uses it up, which is assumed to take a second. Only the time that a site spends unreacted is counted, so a rate can exceed that step's. The rate includes the wait for a molecule, so it can't exceed the collisions, and methods that all reach that limit may still differ on the barrier. Tunnelling, other conformers and a weakly bound molecule's free gliding are left out, so the spread isn't the whole error. These are single steps on an ideal face, and not rates of growth.", "celsius": [150, 250, 350, 450], "gas_pressure_Pa": 10, "log10_collisions_with_a_site_per_second": [4.3, 4.3, 4.3, 4.2], "the_whole_molecule": {"vibrations": "calculated", "entropy_of_adsorption_J_per_mol_K_at_250_C_and_1_bar": -217, "desorption": {"log10_prefactor_per_second_at_250_C": 19.4, "arrhenius_activation_energy_eV_at_250_C": {"r²SCAN+rVV10": 1.01, "rev-vdW-DF2": 0.98, "optB88-vdW": 1.29, "HSE06-D3(BJ)": 1.05, "ωB97M-V": 1.0}, "log10_rate_constant_per_second": {"r²SCAN+rVV10": [7.3, 9.7, 11.2, 12.3], "rev-vdW-DF2": [7.8, 10.0, 11.5, 12.6], "optB88-vdW": [4.0, 7.0, 9.0, 10.4], "HSE06-D3(BJ)": [6.9, 9.3, 10.9, 12.1], "ωB97M-V": [7.4, 9.7, 11.3, 12.4], "spread": [3.8, 3.0, 2.5, 2.2]}}, "log10_share_of_sites_taken_if_it_did_not_react": {"r²SCAN+rVV10": [-3.0, -5.4, -6.9, -8.1], "rev-vdW-DF2": [-3.4, -5.7, -7.3, -8.3], "optB88-vdW": [-0.2, -2.7, -4.7, -6.1], "HSE06-D3(BJ)": [-2.6, -5.0, -6.7, -7.8], "ωB97M-V": [-3.1, -5.4, -7.0, -8.1], "spread": [3.2, 3.0, 2.6, 2.2]}}, "reactions": [{"equation": "O–H* + SiH₃(NiPr₂) → O–SiH₃* + HNiPr₂", "vibrations": "calculated", "over_its_transition_state_from_the_bound_molecule": {"log10_prefactor_per_second_at_250_C": 12.5, "arrhenius_activation_energy_eV_at_250_C": {"r²SCAN+rVV10": 0.31, "rev-vdW-DF2": 0.36, "optB88-vdW": 0.38, "HSE06-D3(BJ)": 0.3, "ωB97M-V": 0.3}, "log10_rate_constant_per_second": {"r²SCAN+rVV10": [8.8, 9.5, 10.0, 10.3], "rev-vdW-DF2": [8.3, 9.1, 9.6, 10.0], "optB88-vdW": [8.0, 8.9, 9.5, 9.9], "HSE06-D3(BJ)": [8.9, 9.6, 10.1, 10.4], "ωB97M-V": [9.0, 9.7, 10.1, 10.5], "spread": [1.0, 0.8, 0.6, 0.6]}}, "log10_reverse_rate_constant_per_second": {"r²SCAN+rVV10": [7.9, 8.6, 9.0, 9.3], "rev-vdW-DF2": [8.0, 8.6, 9.1, 9.4], "optB88-vdW": [7.7, 8.4, 8.8, 9.2], "HSE06-D3(BJ)": [7.6, 8.3, 8.8, 9.1], "ωB97M-V": [7.4, 8.1, 8.6, 9.0], "spread": [0.6, 0.5, 0.5, 0.4]}, "desorption_of_its_by_product": {"log10_rate_constant_per_second": {"r²SCAN+rVV10": ["at once", "at once", "at once", "at once"], "rev-vdW-DF2": ["at once", "at once", "at once", "at once"], "optB88-vdW": [11.8, 13.0, "at once", "at once"], "HSE06-D3(BJ)": ["at once", "at once", "at once", "at once"], "ωB97M-V": ["at once", "at once", "at once", "at once"]}}, "log10_chance_that_a_colliding_molecule_reacts_before_it_leaves": {"r²SCAN+rVV10": [0.0, -0.4, -1.2, -2.0], "rev-vdW-DF2": [-0.1, -1.0, -1.9, -2.6], "optB88-vdW": [0.0, 0.0, -0.1, -0.6], "HSE06-D3(BJ)": [0.0, -0.2, -0.9, -1.7], "ωB97M-V": [0.0, -0.3, -1.2, -1.9], "spread": [0.1, 1.0, 1.8, 2.0]}, "log10_rate_per_site_per_second_if_it_were_the_only_reaction": {"r²SCAN+rVV10": [4.3, 3.9, 3.0, 2.3], "rev-vdW-DF2": [4.2, 3.3, 2.4, 1.7], "optB88-vdW": [4.3, 4.3, 4.1, 3.6], "HSE06-D3(BJ)": [4.3, 4.1, 3.4, 2.6], "ωB97M-V": [4.3, 4.0, 3.1, 2.3], "spread": [0.1, 1.0, 1.7, 1.9]}}, {"equation": "O–H* + SiH₃(NiPr₂) → O–SiH₂(NiPr₂)* + H₂", "vibrations": "calculated and estimated", "over_its_transition_state_from_the_bound_molecule": {"log10_prefactor_per_second_at_250_C": 12.5, "log10_rate_constant_per_second": {"r²SCAN+rVV10": [-7.7, -3.8, -1.2, 0.7], "rev-vdW-DF2": [-6.6, -2.9, -0.4, 1.3], "optB88-vdW": [-6.9, -3.1, -0.6, 1.2], "HSE06-D3(BJ)": [-7.8, -3.9, -1.3, 0.6], "ωB97M-V": [-8.4, -4.4, -1.7, 0.3], "spread": [1.8, 1.5, 1.3, 1.0]}}, "log10_rate_per_site_per_second_if_it_were_the_only_reaction": {"r²SCAN+rVV10": [-10.7, -9.2, -8.2, -7.4], "rev-vdW-DF2": [-10.0, -8.6, -7.7, -7.0], "optB88-vdW": [-7.0, -5.8, -5.3, -5.0], "HSE06-D3(BJ)": [-10.4, -8.9, -7.9, -7.2], "ωB97M-V": [-11.5, -9.9, -8.7, -7.9], "spread": [4.5, 4.1, 3.4, 2.9]}}]}, "run_times": ["placing of the adsorbate's starts, by geometry alone: 5 s on 4 vCPUs (AMD EPYC).", "relaxations with a learned potential, and not DFT, 2 runs (126 atoms): 3 to 58 s each on one shared H100.", "anneals by molecular dynamics, and relaxations with a learned potential, and not DFT, 3 runs (104 to 126 atoms): 44 to 95 s each on one shared H100.", "search for poses with the learned potential PET-MAD-S 1.6.0 and D3 (126 atoms): 1,737 s on 16 vCPUs (AMD EPYC).", "r²SCAN+rVV10 relaxation, with the learned potential PET-MAD choosing the steps, 16 runs (101 to 126 atoms): 36 to 390 s each on 16 vCPUs (AMD EPYC, Intel Xeon).", "r²SCAN+rVV10 single point, with a search for lower electronic states, 22 runs (101 to 126 atoms): 47 to 209 s each on 16 vCPUs (AMD EPYC, Intel Xeon).", "r²SCAN+rVV10 relaxation of a molecule in the DFT code, with the learned potential PET-MAD choosing the steps, 3 runs (2 to 25 atoms): 17 to 125 s each on 8 vCPUs (AMD EPYC, Intel Xeon).", "r²SCAN+rVV10 single point of a molecule in the DFT code, with a search for lower electronic states, 3 runs (2 to 25 atoms): 19 to 154 s each on 8 vCPUs (AMD EPYC, Intel Xeon).", "search for the step's paths with the learned potential PET-MAD and D3(BJ), 2 runs (126 atoms): 3,520 to 5,575 s each on 16 vCPUs (AMD EPYC, Intel Xeon).", "first guesses at the step's saddles with the learned potential PET-MAD and D3(BJ), 2 runs (126 atoms): 390 to 662 s each on 16 vCPUs (AMD EPYC, Intel Xeon).", "searches for saddles and their ends with a learned potential, and not DFT, 6 runs (126 atoms): 27 to 168 s each on one shared H100.", "turning groups about their bonds, with no energies, 2 runs: 3 to 4 s each on 4 vCPUs (AMD EPYC).", "checks of the proposed structures with the learned potential PET-MAD and D3(BJ), 2 runs (126 atoms): 519 to 545 s each on 8 vCPUs (AMD EPYC).", "r²SCAN+rVV10 search for saddles and their ends in the DFT code, with the learned potential PET-MAD choosing the steps, 2 runs (126 atoms): 1,348 to 3,210 s each on 32 vCPUs (AMD EPYC, Intel Xeon).", "r²SCAN+rVV10 search for saddles and their ends in the DFT code, with the learned potential PET-MAD choosing the steps (126 atoms): 1,632 s on 16 vCPUs (Intel Xeon).", "rev-vdW-DF2 single point of a molecule in the DFT code, with a search for lower electronic states, 3 runs (2 to 25 atoms): 27 to 53 s each on 8 vCPUs (AMD EPYC, Intel Xeon).", "optB88-vdW single point of a molecule in the DFT code, with a search for lower electronic states, 3 runs (2 to 25 atoms): 27 to 50 s each on 8 vCPUs (AMD EPYC, Intel Xeon).", "HSE06-D3(BJ) single point of a molecule in the DFT code, with a search for lower electronic states, 2 runs (22 to 25 atoms): 27 to 31 s each on 16 vCPUs (AMD EPYC).", "ωB97M-V single point of a molecule in the DFT code, with a search for lower electronic states, 2 runs (22 to 25 atoms): 64 to 97 s each on 16 vCPUs (AMD EPYC).", "rev-vdW-DF2 single point, with a search for lower electronic states, 5 runs (101 to 126 atoms): 30 to 92 s each on 16 vCPUs (AMD EPYC, Intel Xeon).", "optB88-vdW single point, with a search for lower electronic states, 5 runs (101 to 126 atoms): 29 to 174 s each on 16 vCPUs (AMD EPYC, Intel Xeon).", "HSE06-D3(BJ) single point, with a search for lower electronic states, 4 runs (101 to 126 atoms): 166 to 706 s each on 16 vCPUs (AMD EPYC, Intel Xeon).", "ωB97M-V single point, with a search for lower electronic states, 4 runs (101 to 126 atoms): 803 to 1,721 s each on 16 vCPUs (AMD EPYC, Intel Xeon).", "rev-vdW-DF2 single points on 7 structures in the DFT code, with a search for lower electronic states (126 atoms): 761 s on 16 vCPUs (Intel Xeon).", "optB88-vdW single points on 7 structures in the DFT code, with a search for lower electronic states (126 atoms): 835 s on 16 vCPUs (Intel Xeon).", "HSE06-D3(BJ) single points on 7 structures in the DFT code, with a search for lower electronic states (126 atoms): 1,401 s on 16 vCPUs (AMD EPYC).", "ωB97M-V single points on 7 structures in the DFT code, with a search for lower electronic states (126 atoms): 5,624 s on 16 vCPUs (Intel Xeon).", "HSE06-D3(BJ) single point of a molecule in the DFT code, with a search for lower electronic states (2 atoms): 51 s on 8 vCPUs (Intel Xeon).", "ωB97M-V single point of a molecule in the DFT code, with a search for lower electronic states (2 atoms): 99 s on 8 vCPUs (Intel Xeon).", "HSE06-D3(BJ) single point, with a search for lower electronic states (101 atoms): 13 s on one H200.", "ωB97M-V single point, with a search for lower electronic states (101 atoms): 31 s on one H200.", "rev-vdW-DF2 single points on 4 structures in the DFT code, with a search for lower electronic states (126 atoms): 531 s on 16 vCPUs (Intel Xeon).", "optB88-vdW single points on 4 structures in the DFT code, with a search for lower electronic states (126 atoms): 418 s on 16 vCPUs (Intel Xeon).", "HSE06-D3(BJ) single points on 4 structures in the DFT code, with a search for lower electronic states (126 atoms): 847 s on 16 vCPUs (AMD EPYC).", "ωB97M-V single points on 4 structures in the DFT code, with a search for lower electronic states (126 atoms): 2,367 s on 16 vCPUs (AMD EPYC).", "r²SCAN+rVV10 force constants by finite differences in the DFT code, 9 runs (101 to 126 atoms): 80 to 2,236 s each on 16 vCPUs (AMD EPYC, Intel Xeon).", "r²SCAN+rVV10 force constants by finite differences in the DFT code, 2 runs (22 to 25 atoms): 1,844 to 2,308 s each on 8 vCPUs (AMD EPYC, Intel Xeon)."]}